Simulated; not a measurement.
{"formula": "C9H10ClF2NPd", "space_group": "P-1", "property": "orbital make-up of the electronic states", "method": {"name": "r²SCAN+rVV10, with Löwdin's projections of the states", "program": "our DFT code", "known_error": "In our tests on 61 crystals, our DFT code and VASP agreed within 0.05 eV on a centre and 1 point on a share nine times in ten, but another choice of orbitals often changes a share by 10 to 60% of itself, and typically moves a centre by 0.1 eV, or by 0.3 for an early metal's d and 0.7 for a metal's p."}, "notes": ["Our DFT code projects the states on free atoms' orbitals, made orthogonal by Löwdin's method, and our own script averages over energy, so counts and shares are approximate.", "A shell's centre is the mean energy of the middle 80% of its filled states, over all its element's atoms, and its marks are the means around their 10% and 90% points. Its count includes its share of the bonds, so a formally empty shell has one too.", "What a shell has below the lowest energy that is counted, as in the 2s bands of N, O and F, is left out, so its count can be short.", "Energies are from the valence-band top, and states are counted down to −12 eV. A shell may have gaps between its marks, so its centre is a mean and needn't be a level. Weight in a distant band can pull a mark far out, and the centre too.", "The shares of the highest filled and the lowest empty state are means over any states that are degenerate with them. Those within 0.3 eV can differ, since a flatter band nearby can outweigh that state.", "The rest of the states lies in shells that aren't named, such as most elements' outer s, or in no orbital, as between the atoms. Most metals' empty p shells aren't projected on, so their neighbours' counts and shares take in part of that weight.", "The remaining notes are on the crystal's structure and ground state.", "In a crystal of molecules, the gap in r²SCAN+rVV10 was typically 35 to 45% narrower than by G₀W₀ in our tests."], "structure": {"cell": {"a": 7.337, "b": 8.33, "c": 8.917, "alpha": 80.07, "beta": 65.95, "gamma": 72.99}, "sites": [["N", "2i", 0.1545, 0.2137, 0.2306], ["H", "2i", -0.0005, 0.3323, 0.4561], ["H", "2i", 0.041, 0.5836, 0.849], ["H", "2i", 0.0472, 0.1097, 0.4746], ["H", "2i", 0.1496, 0.7669, 0.5956], ["H", "2i", 0.1386, 0.4731, 0.2042], ["H", "2i", 0.2232, 0.3745, 0.0165], ["H", "2i", 0.313, 0.6344, 0.2014], ["H", "2i", 0.3374, 0.0289, 0.6459], ["H", "2i", 0.3757, 0.2382, 0.3174], ["H", "2i", 0.4686, 0.2044, 0.1059], ["Pd", "2i", 0.1306, 0.024, 0.1206], ["C", "2i", 0.0029, 0.2223, 0.4025], ["C", "2i", 0.1169, 0.38, 0.1444], ["C", "2i", 0.3324, 0.8868, 0.2127], ["C", "2i", 0.3685, 0.1669, 0.2284], ["C", "2i", 0.3699, 0.2725, 0.6566], ["C", "2i", 0.3838, 0.712, 0.2354], ["C", "2i", 0.4192, 0.099, 0.6773], ["C", "2i", 0.4301, 0.9808, 0.2589], ["C", "2i", 0.4688, 0.3657, 0.6984], ["Cl", "2i", 0.1162, 0.8013, 0.0003], ["F", "2i", 0.2253, 0.3538, 0.5947], ["F", "2i", 0.4176, 0.5347, 0.6755]], "relaxed_in": "r²SCAN+rVV10", "starting_structure": "a measured one from the Crystallography Open Database"}, "values": {"filled_shells": {"N 2p": {"electrons_per_atom": 3.1, "centre_eV": -5.34, "lower_mark_eV": -8.1, "upper_mark_eV": -2.0}, "H 1s": {"electrons_per_atom": 0.7, "centre_eV": -5.67, "lower_mark_eV": -9.9, "upper_mark_eV": -3.1}, "Pd 4d": {"electrons_per_atom": 8.9, "centre_eV": -1.45, "lower_mark_eV": -4.3, "upper_mark_eV": -0.1}, "C 2p": {"electrons_per_atom": 2.8, "centre_eV": -5.24, "lower_mark_eV": -9.4, "upper_mark_eV": -1.3}, "Cl 3p": {"electrons_per_atom": 5.5, "centre_eV": -2.72, "lower_mark_eV": -4.4, "upper_mark_eV": -0.8}, "F 2p": {"electrons_per_atom": 5.2, "centre_eV": -6.39, "lower_mark_eV": -9.5, "upper_mark_eV": -3.6}}, "shares_within_0.3_eV_of_the_valence_band_top_percent": {"Pd 4d": 55, "C 2p": 25, "Cl 3p": 6, "N 2p": 3, "F 2p": 2, "H 1s": 2, "the rest": 8}, "shares_within_0.3_eV_of_the_conduction_band_bottom_percent": {"Pd 4d": 38, "C 2p": 18, "Cl 3p": 12, "N 2p": 9, "H 1s": 4, "the rest": 18}, "shares_of_the_highest_filled_state_percent": {"Pd 4d": 48, "C 2p": 30, "Cl 3p": 9, "F 2p": 3, "N 2p": 2, "H 1s": 2, "the rest": 5}, "shares_of_the_lowest_empty_state_percent": {"Pd 4d": 38, "C 2p": 17, "Cl 3p": 13, "N 2p": 9, "H 1s": 5, "the rest": 18}}, "ground_state": {"method": "r²SCAN+rVV10", "program": "our DFT code", "energy_above_hull_meV_per_atom": 256, "magnetic_order": "none"}, "notes_on_the_results": {"notes": ["The remaining notes are on the crystal's structure and ground state.", "Its volume ends 5% smaller than in the measured structure from which it began. The calculation leaves out thermal and zero-point expansion."]}, "run_times": {"this_property": ["Our DFT code, r²SCAN+rVV10 single point with density of states (48 atoms, 48 k-points, 441-point k-mesh for the density of states): 2.4 min on 16 vCPUs (Intel Xeon)."]}}